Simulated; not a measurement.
{"formula": "ZnInSnCl5", "space_group": "C2/c", "property": "pair of antisites", "of": {"defect": "two of In, Sn and Zn on each other's sites", "charge": 0}, "method": {"name": "r²SCAN+rVV10 supercell, relaxed in a fixed cell", "program": "dft", "known_error": "It wasn't checked against measurement; in our tests larger cells changed it by up to 0.52 eV, and may change it by more where the two atoms aren't neighbours or leave their sites."}, "notes": ["Only the neutral defect was calculated, though in a crystal with a gap a charged one may cost less.", "The values leave out spin–orbit coupling.", "The remaining notes are on the crystal's structure and ground state.", "The gap of a halide in r²SCAN+rVV10 is typically 25 to 35% too narrow, by our tests."], "structure": {"cell": {"a": 8.878, "b": 12.123, "c": 9.565, "beta": 114.18}, "sites": [["Zn", "4e", 0, 0.3166, 0.25], ["In", "4e", 0, 0.6495, 0.25], ["Sn", "4a", 0, 0, 0], ["Cl", "4e", 0, 0.8918, 0.25], ["Cl", "8f", 0.1284, 0.2115, 0.1351], ["Cl", "8f", 0.1749, 0.4215, 0.4473]], "relaxed_in": "r²SCAN+rVV10", "starting_structure": "a calculated one from the Alexandria database"}, "values": {"energy_to_exchange_two_nearby_atoms_eV": null}, "ground_state": {"method": "r²SCAN+rVV10", "program": "dft", "energy_above_hull_meV_per_atom": 75, "magnetic_order": "none"}, "notes_on_the_results": {"notes": ["Its energy isn't settled. Of the 31 atoms over 5.0 Å away, it moves 22 by more than the 0.5 Å that is allowed. The largest such move is Cl's 1.93 Å, so the supercell may be too small for it, or the crystal unstable. The crystal itself has a lower form, into which the defect lets it relax. With both atoms back on their own sites, the supercell of 64 atoms relaxes to 6 meV per atom under the crystal, or 0.36 eV in all. There Zn has moved furthest, by 1.88 Å, and to within 0.1 Å the space group is P1. In a supercell of 64 atoms that repeats every 12.1 Å, the calculation gave −0.66 eV for the exchange of In–Sn (4.47 Å). The swap is set against the supercell relaxed without it, which lies 0.36 eV under the undistorted crystal. A lone swap's energy in this crystal may be very different, so nothing here counts as a value. A learned potential (PET-OMat) finds the crystal itself ready to distort, as DFT does, so DFT started from the undistorted crystal. Other minima weren't looked for, and one may be lower."]}, "run_times": {"this_property": ["The learned potential PET-OMat, relaxations of a supercell with an antisite pair (64 atoms, 5 defect positions): 64 s on 16 vCPUs (AMD EPYC).", "r²SCAN+rVV10 relaxation in a fixed cell, 6 runs (64 atoms, 4 k-points): from 49 s (14 steps) to 3.9 min (18 steps) on 16 vCPUs, summing to 15 min.", "r²SCAN+rVV10 single point, 15 runs: from 15 s (64 atoms, 4 k-points, spin-polarised) to 67 s (64 atoms, 16 k-points) on 16 vCPUs, summing to 8.2 min.", "r²SCAN+rVV10 single point (16 atoms, 16 k-points): 9 s on 4 vCPUs (AMD EPYC).", "Together these used 6.6 vCPU-hours.", "Its runs, timed or not, include those on the perfect crystal."]}}